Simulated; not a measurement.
{"formula": "CeY2NpO8", "space_group": "Pmmm", "property": "refractive index and optical absorption", "method": {"name": "r²SCAN by independent particles, moved to HSE06's gap, without excitons, local fields, phonons or spin–orbit coupling", "program": "dft", "known_error": "We have no test on magnets, and in our tests on 54 other crystals with direct gaps over 1.2 eV, it missed the refractive index measured below the gap by 3% on average."}, "notes": ["Spin–orbit coupling, which is left out, splits a partly filled f shell, and may change the gap and this spectrum markedly.", "The onsets share the error of HSE06's gap. We have no test on such magnets, and in our tests on four magnetic dioxides of actinides HSE06 missed the measured gap by 0.3 eV on average.", "The remaining notes are on the crystal's structure and ground state.", "A partly filled 5f shell has several states in r²SCAN, and a calculation can end in one that is up to 0.1 eV per atom above the lowest, with another gap and another ranking of the magnetic orders.", "The ground state's moments on neptunium are the spins alone, without the orbital moments that spin–orbit coupling brings. The real moments on neptunium, and their order, may be quite different, or they may vanish.", "r²SCAN puts the filled 5f levels of neptunium too high and the empty ones too low, so the real gap may be much wider than r²SCAN's, as it was by 1.5 to 2 eV in our tests of three dioxides.", "With spin–orbit coupling a gap in r²SCAN is usually too narrow, so it needn't be nearer the real one than the gap without.", "r²SCAN can choose the wrong magnetic order, or give one to a crystal that really has none."], "caution": "Some of these results are doubtful; see the notes after them.", "structure": {"cell": {"a": 3.812, "b": 5.334, "c": 7.482}, "sites": [["Ce", "1a", 0, 0, 0], ["Y", "2t", 0.5, 0.5, 0.2525], ["Np", "1c", 0, 0, 0.5], ["O", "2o", 0.5, 0.2482, 0], ["O", "2p", 0.5, 0.2302, 0.5], ["O", "4u", 0, 0.2401, 0.2703]], "relaxed_in": "r²SCAN", "starting_structure": "a calculated one from the Alexandria database"}, "values": {"refractive_index_at_long_wavelengths": 2.46, "electronic_permittivity": 6.03, "refractive_index_at_589_nm": 3.09, "refractive_index_at_589_nm_by_polarisation": {"along a": 4.03, "along b": 2.46, "along c": 2.51}, "birefringence_at_long_wavelengths": 0.338, "birefringence_at_589_nm": 1.571, "abbe_number": null, "onset_of_direct_absorption_at_1_per_μm_eV": 2.2, "onset_above_band_gap_eV": 0.0, "onset_of_direct_absorption_at_10_per_μm_eV": 2.21, "direct_absorption_at_589_nm_per_μm": 0, "efficiency_of_an_ideal_solar_cell_0.5_μm_thick_by_direct_absorption_percent": 16.1}, "ground_state": {"method": "r²SCAN", "program": "dft", "energy_above_hull_meV_per_atom": 10, "magnetic_order": "ferromagnetic", "kind_of_order_is_decided_in_this_method": false}, "notes_on_the_results": {"notes": ["Every transition is moved up by 1.38 eV, which makes the least direct gap 2.20 eV, as in HSE06. That is also its band gap.", "The transition across r²SCAN's least direct gap, at Γ, is forbidden or nearly so: its Kane energy 2|p|²/m is under 0.01 eV. No transition at that point up to 3.0 eV higher has a mean Kane energy of 1 eV. But absorption is strong just above that gap, so the transition across the least direct gap doesn't describe the edge.", "Some polarisation reaches 1 per μm at 2.20 eV, and at 2.94 eV all of them do, a spread of 0.74 eV. By axis, it is first reached at 2.20 eV along a, 2.39 eV along b and 2.88 eV along c. In between, the strongest absorption falls back to 0.34 per μm, at 2.78 eV.", "Up to 9 eV, the mean ε₂, smoothed by 0.1 eV, has peaks of 6.4 at 2.3 eV and 6.9 at 4.4 eV.", "The mean index doesn't rise from 656 nm to 486, where it is 2.76 and 1.91, so it has no Abbe number.", "Sunlight (AM1.5G) offers 10.7 mA/cm² above the band gap of 2.20 eV, of which a film 500 nm thick on a mirror, with no reflection at its front, absorbs 9.2. With only the radiative loss of a perfect absorber with that gap, a film's efficiency would be 16.1%. That is as uncertain as the absorption near the edge.", "The shift exceeds the gap that it corrects, so the strength of the absorption near the edge is uncertain. Where that absorption is strong, the index is uncertain too, even at long wavelengths. In a magnet one shift for all transitions is crude, and those within an ion's own shell, which colour many such crystals, are missing. With Np, spin–orbit coupling could lower the edge by anything from almost nothing to about 1.2 eV, and no value from this spectrum is corrected for that. If p, d or f levels of Np form a band edge, spin–orbit coupling mixes them, which can brighten a weak or forbidden transition, though not one that parity forbids, and can shrink the spread between polarisations. r²SCAN misplaces the f levels of Ce and Np, so the transitions from or to them are unreliable.", "The remaining notes are on the crystal's structure and ground state.", "The magnetic order is undecided, since the lowest states are too close to rank with confidence.", "The gap depends on the order: in r²SCAN and on the same k-points, another state, with opposed spins and no net moment, has a gap that is 0.09 eV wider."]}, "run_times": {"this_property": ["HSE06 single point with band energies, 2 runs (12 atoms, 64 k-points, bands at 2 k-points, spin-polarised): 2.7 to 3.6 min each on 16 vCPUs (Intel Xeon).", "PBEsol+U single point, 6 runs (12 atoms, 16 k-points, spin-polarised): 15 to 64 s each on 4 vCPUs (Intel Xeon), summing to 4.0 min.", "PBEsol+U search for the lowest filling of the orbitals (12 atoms, 16 k-points, spin-polarised, light settings): 43 s on 4 vCPUs (Intel Xeon).", "r²SCAN single point with independent-particle optics, 2 runs (12 atoms, 240 k-points, spin-polarised): 2.6 min (1 k-point for the optics, 50 empty bands) and 23 min (69 empty bands, k·p interpolation between the k-points) on 4 vCPUs (Intel Xeon).", "Together these used 3.7 vCPU-hours."]}}